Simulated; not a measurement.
{"formula": "NaSbS2", "space_group": "C2/c", "property": "self-trapping of a carrier as a small polaron", "of": {"carrier": "hole"}, "method": {"name": "r²SCAN supercell at one k-point, searched from several distortions in PBEsol, with the carrier's self-interaction avoided by taking its energy from an orbital of the distorted, neutral cell and its forces from a run with a twentieth of it", "program": "VASP 6.6.1, with our DFT code for the permittivities", "known_error": "In 34 cases in oxides and halides, of which only three were free holes, it agreed with measurement on whether a carrier traps itself."}, "notes": ["A starting distortion around a single atom was calculated for S and Sb, and for no other element.", "The values leave out spin–orbit coupling.", "The remaining notes are on the crystal's structure and ground state.", "The gap in r²SCAN is typically 20 to 30% too narrow, by our tests."], "structure": {"cell": {"a": 8.285, "b": 8.328, "c": 6.863, "beta": 124.58}, "sites": [["Na", "4e", 0, 0.1343, 0.25], ["Sb", "4e", 0, 0.6015, 0.25], ["S", "8f", 0.2213, 0.4114, 0.2407]], "relaxed_in": "r²SCAN", "starting_structure": "a measured one from the Crystallography Open Database"}, "values": {"trapping_energy_eV": 0.0}, "ground_state": {"method": "r²SCAN", "program": "our DFT code", "energy_above_hull_meV_per_atom": 0, "magnetic_order": "none"}, "notes_on_the_results": {"notes": ["The supercell has 48 atoms, and its images lie 10.8 Å apart. In that cell, at one mean-value k-point, away from Γ, VASP relaxed five starting distortions with PBEsol, and then with r²SCAN the lowest that stayed localised and the likeliest that didn't. In r²SCAN, at that k-point, the undistorted cell's highest filled orbital is 57% on S and 43% on Sb, counting only what lies within spheres about the atoms.", "No self-trapped hole was found. PBEsol kept the hole on a pair of S that were 3.59 Å apart, but in r²SCAN it spread too far to count as localised. So the trapping energy is given as 0. A large polaron, wider than the cell, isn't ruled out.", "The remaining notes are on the crystal's structure and ground state.", "The crystal's relaxation began in space group P-1 with 8 atoms in the primitive cell, and ended within 0.03 Å of the higher symmetry of space group C2/c."]}, "run_times": {"this_property": ["Our DFT code, r²SCAN single point, 2 runs (8 atoms): 5 s (4×4×4 k-mesh) and 21 s (240 k-points) on 4 vCPUs (Intel Xeon 6975P-C).", "Our DFT code, r²SCAN single point with band energies (8 atoms, 4×4×4 k-mesh, bands at 198 k-points): 15 s on 4 vCPUs (Intel Xeon 6975P-C).", "Our DFT code, r²SCAN DFPT Γ-point phonons, permittivity and Born charges with their ground state (8 atoms, 150 k-points, 448-point k-mesh for the density and further k-points of its own for the field's response): 2.0 min on 16 vCPUs (AMD EPYC).", "pydefect, finite-size charge corrections, 3 runs: 2 to 7 s each on 4 vCPUs (AMD EPYC), summing to 13 s."]}}